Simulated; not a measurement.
{"formula": "Na2NiMnO4", "space_group": "P2/m", "property": "effective masses", "method": {"name": "r²SCAN+U without spin–orbit coupling or phonons, as the bare bands' conductivity masses, averaged over each edge's carriers at 300 K", "program": "The DFT code and BoltzTraP2 26.3.1", "known_error": "We have no test on magnets, whose masses depend strongly on the functional and the U."}, "notes": ["A carrier's mass is the harmonic mean over directions.", "The distance to the next band is the least at one k-point, among the states within 0.1 eV of the edge.", "A density-of-states mass is that of one band with both spins which would hold as many carriers.", "The moments are held in their order, which a real crystal may have lost at 300 K. Another order, even of nearly the same energy, can halve or double a heavy mass.", "Values are capped at 50 mₑ. A heavier mass is only rough, and the interpolation's noise can make it far too light.", "These masses can depend strongly on the U, and with the same U two codes differed by a quarter in one of our tests. Real carriers in such a crystal may hop as small polarons, which are left out.", "Coordinates of k are in the reciprocal axes of the conventional cell.", "The remaining notes are on the crystal's structure and ground state.", "In our tests on oxides, the gap in r²SCAN with a U missed measured ones by 0.5 eV on average, and was about as often too wide as too narrow.", "r²SCAN+U can choose the wrong magnetic order, or give one to a crystal that really has none."], "caution": "Some of these results are doubtful; see the notes after them.", "values": {"electron_mass_mₑ": 1.5, "electron_masses_by_direction_mₑ": {"along b": 0.89, "at 2° from [101]": 1.7, "along [10−1]": 4.1}, "electron_density_of_states_mass_mₑ": 2.6, "effective_density_of_conduction_states_at_300_K_per_cm3": 1e+20, "conduction_bottom_at": "near k = (0.24, 0.29, 0.25)", "distance_to_the_next_conduction_band_of_its_spin_eV": 0.96, "distance_to_the_conduction_bottom_of_the_other_spin_eV": 0.91, "hole_mass_mₑ": 1.4, "hole_masses_by_direction_mₑ": {"along b": 0.68, "along a": 1.5, "normal to the ab plane": "over 50"}, "hole_density_of_states_mass_mₑ": 1.8, "effective_density_of_valence_states_at_300_K_per_cm3": 5.9e+19, "valence_top_at": "zone-boundary point k = (0.5, 0, 0)", "distance_to_the_next_valence_band_of_its_spin_eV": 0.8, "distance_to_the_valence_top_of_the_other_spin_eV": 0.92}, "structure": {"cell": {"a": 5.196, "b": 2.951, "c": 5.518, "beta": 108.16}, "sites": [["Na", "1a", 0, 0, 0], ["Na", "1e", 0.5, 0.5, 0], ["Ni", "1f", 0, 0.5, 0.5], ["Mn", "1g", 0.5, 0, 0.5], ["O", "2m", 0.2557, 0, 0.6964], ["O", "2n", 0.2877, 0.5, 0.3021]], "relaxed_in": "r²SCAN+U (U = 2.4 eV on Ni and 1.7 eV on Mn)", "starting_structure": "a guess, made by putting other elements into another crystal's structure, and relaxing or resizing it with learned potentials"}, "ground_state": {"method": "r²SCAN+U", "program": "dft", "energy_above_hull_meV_per_atom": 20, "magnetic_order": "ferrimagnetic", "kind_of_order_is_decided_in_this_method": false}, "notes_on_the_results": {"notes": ["Holes, whose edge lies at the zone-boundary point k = (0.5, 0, 0): 0.68 mₑ along b, 1.50 along a and 66 normal to the ab plane, with a harmonic mean of 1.40. Their density-of-states mass, that of one band with both spins which would hold as many carriers as all their valleys do, is 1.76 mₑ. At the edge's own wavevector, the next band of its spin lies 1.07 eV lower. Among the states within 0.1 eV of the edge, that vertical distance falls to about 0.80 eV. The other spin's edge lies about 0.92 eV lower.", "The gap of these bands, 0.75 eV, is well under HSE06's, 1.80, but HSE06 can overstate the gaps of such compounds, so either may be the nearer.", "The remaining notes are on the crystal's structure and ground state.", "The crystal lies 20 meV per atom above another structure of this formula, one from our own calculations in space group P2/c.", "The magnetic order is undecided, since the lowest states are too close to rank with confidence.", "The gap depends on the order: in r²SCAN+U and on the same k-points, another state, with opposed spins and no net moment, has a gap that is 0.16 eV wider."]}, "run_times": {"this_property": ["r²SCAN+U single point with band energies, 6 runs (8 atoms, 480 k-points, spin-polarised): from 6 s (bands at 180 k-points) to 10 s (bands at 264 k-points) on 16 vCPUs, summing to 47 s.", "BoltzTraP2, band interpolation and Boltzmann transport (8 atoms, 3 bands, 691 irreducible k-points): 12 s on 4 vCPUs (Intel Xeon).", "Together these used 13 vCPU-minutes."]}}